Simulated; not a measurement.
{"formula": "Y3RhZn8", "space_group": "R3m", "property": "orbital make-up of the electronic states", "method": {"name": "r²SCAN, with Löwdin's projections of the states", "program": "our DFT code", "known_error": "In our tests on 61 crystals, our DFT code and VASP agreed within 0.05 eV on a centre and 1 point on a share nine times in ten, but another choice of orbitals often changes a share by 10 to 60% of itself, and typically moves a centre by 0.1 eV, or by 0.3 for an early metal's d and 0.7 for a metal's p."}, "notes": ["Our DFT code projects the states on free atoms' orbitals, made orthogonal by Löwdin's method, and our own script averages over energy, so counts and shares are approximate.", "A shell's centre is the mean energy of the middle 80% of its filled states, over all its element's atoms, and its marks are the means around their 10% and 90% points. Its count includes its share of the bonds, so a formally empty shell has one too.", "In our tests against measurement (in arXiv:1505.05245 and arXiv:2007.11150), r²SCAN put the d states of Zn and Cd 1.6 to 3.2 eV too high.", "Energies are from the Fermi level, and states are counted down to −12 eV, or −17 for Y 4d and Zn 3d. A shell may have gaps between its marks, so its centre is a mean and needn't be a level. Weight in a distant band can pull a mark far out, and the centre too.", "Densities of states are of both spins, and are converged to about 5%, except beside narrow peaks and in dips. Those at the Fermi level are averaged over about 0.1 eV, so beside a steep edge they take in its tail.", "The rest of the states lies in shells that aren't named, such as most elements' outer s, or in no orbital, as between the atoms. Most metals' empty p shells aren't projected on, so their neighbours' counts and shares take in part of that weight.", "The d shell of Y is wide enough to take in part of the neighbours' states, so its weight in the filled states and at the Fermi level can be too high."], "structure": {"cell": {"a": 5.221, "c": 26.534}, "sites": [["Y", "3a", 0, 0, 0], ["Y", "3a", 0, 0, 0.126], ["Y", "3a", 0, 0, 0.5163], ["Rh", "3a", 0, 0, 0.6213], ["Zn", "3a", 0, 0, 0.3163], ["Zn", "3a", 0, 0, 0.8195], ["Zn", "9b", 0.1676, 0.8324, 0.9039], ["Zn", "9b", 0.1686, 0.8314, 0.3978]], "relaxed_in": "r²SCAN", "starting_structure": "a calculated one from the Alexandria database"}, "values": {"filled_shells": {"Y 4d": {"electrons_per_atom": 2.7, "centre_eV": -2.1, "lower_mark_eV": -6.3, "upper_mark_eV": -0.4}, "Rh 4d": {"electrons_per_atom": 8.6, "centre_eV": -2.06, "lower_mark_eV": -3.3, "upper_mark_eV": -1.1}, "Zn 3d": {"electrons_per_atom": 10.0, "centre_eV": -7.52, "lower_mark_eV": -8.1, "upper_mark_eV": -7.0}}, "states_at_the_fermi_level_per_eV_per_atom": 0.41, "mean_states_per_eV_per_atom_in_ranges_from_the_fermi_level": {"−1.5 to 0 eV": 0.52, "−0.3 to 0 eV": 0.37, "0 to 0.3 eV": 0.52, "0 to 1.5 eV": 0.47}, "shares_at_the_fermi_level_percent": {"Y 4d": 48, "Rh 4d": 11, "Zn 3d": 2, "the rest": 39}, "states_at_the_fermi_level_per_eV_per_atom_of_its_element": {"Y 4d": 0.8, "Rh 4d": 0.54, "Zn 3d": 0.011}}, "ground_state": {"method": "r²SCAN", "program": "our DFT code", "energy_above_hull_meV_per_atom": 91, "magnetic_order": "none"}, "notes_on_the_results": {"notes": ["Within 1.5 eV of the Fermi level the density of states, per eV and atom and averaged over about 0.1 eV, is highest (0.83) at +1.35 eV. Within 1.5 eV of the Fermi level it is lowest (0.12) at +1.15 eV."]}, "run_times": {"this_property": ["Our DFT code, r²SCAN single point with density of states (12 atoms, 8×8×8 k-mesh, 15×15×15 k-mesh for the density of states): 66 s on 16 vCPUs (AMD EPYC)."]}}